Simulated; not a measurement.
{"formula": "Ta3Mn3N", "space_group": "I4_1md", "property": "orbital make-up of the electronic states", "method": {"name": "r²SCAN, with Löwdin's projections of the states", "program": "our DFT code", "known_error": "In our tests on 61 crystals, our DFT code and VASP agreed within 0.05 eV on a centre and 1 point on a share nine times in ten, but another choice of orbitals often changes a share by 10 to 60% of itself, and typically moves a centre by 0.1 eV, or by 0.3 for an early metal's d and 0.7 for a metal's p."}, "notes": ["Our DFT code projects the states on free atoms' orbitals, made orthogonal by Löwdin's method, and our own script averages over energy, so counts and shares are approximate.", "A shell's centre is the mean energy of the middle 80% of its filled states, over all its element's atoms, and its marks are the means around their 10% and 90% points. Its count includes its share of the bonds, so a formally empty shell has one too.", "What a shell has below the lowest energy that is counted, as in the 2s bands of N, O and F, is left out, so its count can be short.", "Energies are from the Fermi level, and states are counted down to −12 eV. A shell may have gaps between its marks, so its centre is a mean and needn't be a level. Weight in a distant band can pull a mark far out, and the centre too.", "Densities of states are of both spins, and are converged to about 5%, except beside narrow peaks and in dips. Those at the Fermi level are averaged over about 0.1 eV, so beside a steep edge they take in its tail.", "The rest of the states lies in shells that aren't named, such as most elements' outer s, or in no orbital, as between the atoms. Most metals' empty p shells aren't projected on, so their neighbours' counts and shares take in part of that weight.", "These states are calculated without spin–orbit coupling, which would split Ta 5d.", "The remaining notes are on the crystal's structure and ground state.", "r²SCAN can give a metal moments that are too large, or that the real one lacks, and can choose the wrong order.", "r²SCAN's large moments on Mn made several metals' volumes over 5% too large in our tests."], "caution": "The crystal's structure or ground state is in some doubt; see the notes after the results.", "values": {"filled_shells": {"Ta 5d": {"electrons_per_atom": 3.9, "centre_eV": -2.76, "lower_mark_eV": -6.4, "upper_mark_eV": -0.7}, "Mn 3d": {"electrons_per_atom": 5.7, "centre_eV": -2.85, "lower_mark_eV": -4.3, "upper_mark_eV": -1.0}, "N 2p": {"electrons_per_atom": 4.1, "centre_eV": -6.49, "lower_mark_eV": -7.9, "upper_mark_eV": -3.8}}, "states_at_the_fermi_level_per_eV_per_atom": 0.41, "mean_states_per_eV_per_atom_in_ranges_from_the_fermi_level": {"−1.5 to 0 eV": 0.74, "−0.3 to 0 eV": 0.42, "0 to 0.3 eV": 0.6, "0 to 1.5 eV": 0.8}, "shares_at_the_fermi_level_percent": {"Mn 3d": 51, "Ta 5d": 36, "N 2p": 2, "the rest": 11}, "states_at_the_fermi_level_per_eV_per_atom_of_its_element": {"Ta 5d": 0.35, "Mn 3d": 0.49, "N 2p": 0.061}}, "structure": {"cell": {"a": 8.16, "c": 11.522}, "sites": [["Ta", "4a", 0, 0, 0], ["Ta", "4a", 0, 0, 0.3806], ["Ta", "16c", 0.1865, 0.1898, 0.1803], ["Mn", "8b", 0, 0.1686, 0.5961], ["Mn", "8b", 0, 0.2385, 0.813], ["Mn", "8b", 0, 0.3405, 0.0068], ["N", "8b", 0, 0.247, 0.3077]], "relaxed_in": "r²SCAN", "starting_structure": "a calculated one from the Materials Cloud three-dimensional crystals database, as copied in the data set Massive Atomic Diversity"}, "ground_state": {"method": "r²SCAN", "program": "our DFT code", "energy_above_hull_meV_per_atom": 0, "magnetic_order": "ferrimagnetic", "kind_of_order_is_decided_in_this_method": false}, "notes_on_the_results": {"notes": ["Within 1.5 eV of the Fermi level the density of states, per eV and atom and averaged over about 0.1 eV, is highest (0.99) at −1.35 eV. Within 1.5 eV of the Fermi level it is lowest (0.40) at −0.10 eV.", "The remaining notes are on the crystal's structure and ground state.", "The crystal's relaxation began in space group Fd-3m with 28 atoms in the primitive cell, and didn't keep that symmetry.", "The magnetic order is undecided, since the runs disagree on how the lowest states rank."]}, "run_times": {"this_property": ["Our DFT code, r²SCAN single point with density of states (28 atoms, 6×6×6 k-mesh, 12×12×12 k-mesh for the density of states, spin-polarised): 11 min on 16 vCPUs (AMD EPYC)."]}}